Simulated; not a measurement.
{"formula": "BaZnOTe", "space_group": "P6_3mc", "property": "lattice thermal conductivity", "of": {"temperature_K": 600}, "method": {"name": "the phonons' Boltzmann equation with three-phonon, four-phonon and isotope scattering, and wave-like tunnelling between branches, on forces from r²SCAN+rVV10", "program": "The DFT code, phono3py 4.13 and FourPhonon 1.3, with our own scripts for the force constants", "known_error": "In our tests near 300 K, some in PBEsol, crystals that were too anharmonic for this method or had imaginary modes came out at 0.3 to 4 times the measured value."}, "notes": ["The crystal is taken as perfectly ordered, and any mixing of its elements on one kind of site, as in a solid solution, would usually lower the conductivity, and greatly if their masses differ widely.", "Wavevectors q are in the reciprocal axes of the conventional cell.", "The values leave out spin–orbit coupling.", "The remaining notes are on the crystal's structure and ground state.", "The gap of an oxide of Zn, Cd, In or tetravalent Sn in r²SCAN+rVV10 is often half the real one.", "With spin–orbit coupling a gap in r²SCAN+rVV10 is usually too narrow, so it needn't be nearer the real one than the gap without."], "caution": "Some of these results are doubtful; see the notes after them.", "values": {"conductivity_W_per_m_K": null}, "structure": {"cell": {"a": 4.306, "c": 12.624}, "sites": [["Ba", "2b", "1/3", "2/3", 0], ["Zn", "2b", "1/3", "2/3", 0.3008], ["O", "2b", "1/3", "2/3", 0.4503], ["Te", "2a", 0, 0, 0.2207]], "relaxed_in": "r²SCAN+rVV10", "starting_structure": "a calculated one from the Open Quantum Materials Database"}, "ground_state": {"method": "r²SCAN+rVV10", "program": "dft", "energy_above_hull_meV_per_atom": 48, "magnetic_order": "none"}, "notes_on_the_results": {"notes": ["The conductivity isn't settled, since in displacements as large as thermal motion's at 600 K the cubic forces are 33.3% of the harmonic ones, and we trust force constants of the lattice at rest only up to 30%. Its phonons' widths are on average 4.8% of their frequencies. The fitted force constants give no imaginary phonon.", "The solution itself came to 1.58 W/(m K), as a mean over directions. That and the figures below may be far off, and count as no values. In our tests, crystals that were too anharmonic mostly came out at 0.4 to 0.9 times their measured conductivities, but CuI at 4 times. The force constants were fitted to the forces in 108 randomly displaced supercells, with Born charges found by perturbation theory with r²SCAN.", "By direction, the solution came to 1.87 W/(m K) in the plane of a and b, and 1.00 along c.", "The heat capacity is 1.60 MJ/(m³ K). In displacements as large as classical thermal motion's, the cubic forces are 33% of the harmonic ones. The strongest bonds set that figure, which says little of a loosely held atom. Over all the modes, most of which carry little heat, the phonons' widths are on average 4.8% of their frequencies, and would be 3.2% without four-phonon scattering. Four-phonon collisions make 17% of the scattering of those that carry the heat.", "Half of the heat is carried by phonons below 44 cm⁻¹, and nine tenths below 107, in a spectrum that reaches 579 and whose widest gap runs from 356 to 502. Half is carried by free paths of over 9.0 nm, in modes that hold 2.8% of the heat capacity. Half is carried by phonons that are faster than 1.7 km/s, and half by those that live longer than 5.0 ps. These medians follow whichever modes still carry the heat, so more scattering can raise them.", "By frequency, in steps of 20 cm⁻¹ from zero, the shares of the heat are 17, 28, 23, 11, 9, 5, 2, 0 and 0%, with 5% above 180. By branch, counted from the lowest at each wavevector, the first 6 carry 18, 16, 22, 7, 10 and 4%, and the other 18 together 23%.", "These are the 8 modes with the largest shares of the heat on this mesh of 1,445 wavevectors, each with its number of equivalent wavevectors, its frequency, speed and lifetime, and their joint share: branch 3 at q = (1/17, 0, 0), ×6, 21 cm⁻¹, 3.8 km/s, 46 ps, 6.8%; branch 1 at q = (1/17, 0, 0), ×6, 9 cm⁻¹, 1.7 km/s, 200 ps, 6.0%; branch 2 at q = (1/17, 0, 1/5), ×12, 14 cm⁻¹, 2.0 km/s, 41 ps, 2.9%; branch 3 at q = (1/17, 0, 1/5), ×12, 27 cm⁻¹, 3.6 km/s, 11 ps, 2.5%; branch 3 at q = (0, 0, 1/5), ×2, 18 cm⁻¹, 3.4 km/s, 34 ps, 1.5%; branch 3 at q = (1/17, 1/17, 0), ×6, 35 cm⁻¹, 3.4 km/s, 12 ps, 1.1%; branch 1 at q = (1/17, 1/17, 0), ×6, 16 cm⁻¹, 1.9 km/s, 37 ps, 1.1%; branch 2 at q = (1/17, 1/17, 1/5), ×12, 19 cm⁻¹, 1.9 km/s, 20 ps, 1.0%. The modes nearest Γ also stand for the longer waves that the mesh misses, so their shares, and those of the lowest frequencies, depend on the mesh. The four-phonon rates are sampled at random, so the lifetime and share of a mode that is scattered mostly that way can be far off.", "It would be 24% higher without four-phonon scattering, the same with one isotope of each element, and 3% lower by relaxation times, which treat every collision as resisting the flow. Tunnelling between modes gives 8% of it, or 0.12 W/(m K), which is left out of the shares of the heat above. Our own correction for the longest sound waves, which phono3py's mesh samples poorly, gives 9% of the conductivity. In grains of 100 nm, whose walls scatter every phonon, it is 1.27 W/(m K), or 80% as much. That includes 0.12 W/(m K) of tunnelling, which was calculated again with the walls' scattering added to the modes' widths. Of the heat in those grains, tunnelling aside, half is carried below 50 cm⁻¹ and nine tenths below 117, and the lowest three branches carry 47%. With tunnelling, the conductivity within such a grain is 1.51 W/(m K) along a, 1.51 along b and 0.81 along c. Tunnelling isn't calculated again for the mean values without four-phonon scattering and with one isotope of each element, but is held at 0.12 W/(m K).", "By the fitted force constants, the lowest optical mode at Γ is 38 cm⁻¹, moving the atoms mostly perpendicular to c, with 38% of its kinetic energy on Ba, 35% on Te and 23% on Zn; and the lowest mode of the waves that double the cell, at A, is 24 cm⁻¹, moving the atoms mostly perpendicular to c, with 40% of its kinetic energy on Ba, 36% on Te and 20% on Zn. Under 40 cm⁻¹ the fit can be off by tens of cm⁻¹, and can hide a weak instability. A mode can be low because its atoms are heavy, so these shares needn't show which atom is held most loosely.", "At 600 K its phonons are strongly damped. Heat then also shifts their frequencies, which is left out, and can change the value by a third or more.", "A separate calculation of its harmonic spectrum, by frozen waves, found no imaginary mode at its own wavevectors.", "The remaining notes are on the crystal's structure and ground state.", "The crystal's relaxation began in space group Cmc2_1 with 8 atoms in the primitive cell, and ended within 0.03 Å of the higher symmetry of space group P6_3mc.", "Another structure of this formula, one from Alexandria in space group P6_3mc too but with its atoms arranged differently, lies 14 meV per atom below the crystal."]}, "run_times": {"this_property": ["Drawing of randomly displaced supercells: 1 s on 4 vCPUs (Intel Xeon).", "r²SCAN+rVV10 single point, 108 runs: from 10 s (24 atoms, 6 k-points) to 44 s (40 atoms, 4 k-points) on 4 vCPUs (Intel Xeon), summing to 40 min.", "r²SCAN+rVV10 single point, 4 runs: from 8 s (24 atoms, 16 k-points) to 13 s (40 atoms, 8 k-points) on 16 vCPUs (Intel Xeon), summing to 43 s.", "r²SCAN DFPT permittivity and Born charges with their ground state (8 atoms, 96 k-points, 400-point k-mesh for the density and further k-points of its own for the field's response): 63 s on 16 vCPUs (Intel Xeon).", "phono3py and FourPhonon, phonon Boltzmann transport with three-phonon scattering and randomly sampled four-phonon processes, after a fit of force constants to given forces (8 atoms, 1,445 three-phonon q-points): 2.4 min on 16 vCPUs (AMD EPYC).", "Together these used 3.8 vCPU-hours."]}}